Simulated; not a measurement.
{"formula": "C6H10N8O5", "space_group": "P-1", "property": "band gap", "method": {"name": "HSE06, without phonons or spin–orbit coupling, but for the values that name the coupling", "program": "dft", "known_error": "In our tests on crystals of molecules or rare-gas atoms, HSE06's gap was 2 to 4.6 eV narrower than our G₀W₀'s and 3.8 narrower than one measured band gap, though 0.3 above one edge of absorption."}, "notes": ["HSE06's band edges were sought on its k-mesh, at points where the ground state's bands lie at or near their edges, and where its own levels pointed to a narrower gap. So a place that symmetry doesn't fix is usually taken from those bands, and is only rough.", "Coordinates of k are in the reciprocal axes of the conventional cell."], "values": {"band_gap_eV": 4.51, "gap_type": "indirect", "valence_top_at": "zone-boundary point k = (0.5, −0.5, 0)", "conduction_bottom_at": "zone-boundary point k = (0, 0.5, 0)", "least_direct_gap_eV": 4.59, "least_direct_gap_at": "near k = (0.17, −0.33, 0.22)", "band_gap_with_spin_orbit_eV": 4.51}, "structure": {"cell": {"a": 6.339, "b": 6.928, "c": 11.987, "alpha": 94.15, "beta": 105.53, "gamma": 99.66}, "sites": [["C", "2i", 0.2276, 0.0813, 0.1642], ["C", "2i", 0.2393, 0.6671, 0.4973], ["C", "2i", 0.2438, 0.5145, 0.404], ["C", "2i", 0.2437, 0.7977, 0.6693], ["C", "2i", 0.2478, 0.2904, 0.0386], ["C", "2i", 0.2524, 0.4831, 0.9918], ["H", "2i", 0.2096, 0.8545, 0.265], ["H", "2i", 0.2181, 0.0913, 0.3311], ["H", "2i", 0.2171, 0.3874, 0.2085], ["H", "2i", 0.2328, 0.0777, 0.6134], ["H", "2i", 0.2498, 0.9608, 0.8189], ["H", "2i", 0.2554, 0.8422, 0.0495], ["H", "2i", 0.257, 0.7081, 0.8289], ["H", "2i", 0.2738, 0.4953, 0.6423], ["H", "2i", 0.3159, 0.3424, 0.7892], ["H", "2i", 0.5015, 0.3308, 0.725], ["O", "2i", 0.233, 0.5721, 0.3047], ["O", "2i", 0.2447, 0.6223, 0.0623], ["O", "2i", 0.2545, 0.3456, 0.431], ["O", "2i", 0.2648, 0.4912, 0.8896], ["O", "2i", 0.3406, 0.2996, 0.7139], ["N", "2i", 0.2108, 0.0005, 0.2589], ["N", "2i", 0.2227, 0.8498, 0.485], ["N", "2i", 0.2244, 0.9298, 0.5923], ["N", "2i", 0.2252, 0.2716, 0.1479], ["N", "2i", 0.2498, 0.9933, 0.0656], ["N", "2i", 0.2524, 0.6283, 0.6093], ["N", "2i", 0.2523, 0.826, 0.7807], ["N", "2i", 0.2625, 0.1233, 0.9864]], "relaxed_in": "r²SCAN+rVV10", "starting_structure": "a measured one from the Crystallography Open Database"}, "ground_state": {"method": "r²SCAN+rVV10", "program": "dft", "energy_above_hull_meV_per_atom": 115, "band_gap_eV": 3.54, "magnetic_order": "none"}, "notes_on_the_results": {"notes": ["Spin–orbit coupling doesn't change the gap in r²SCAN on this structure, and so is taken not to change HSE06's."]}, "run_times": {"this_property": ["HSE06 single point with band energies (58 atoms, 12 k-points, bands at 8 k-points): 44 s on 16 vCPUs (Intel Xeon).", "r²SCAN single point, 2 runs (58 atoms): 10 s (90 k-points) and 13 s (24 k-points) on 16 vCPUs.", "r²SCAN single point with band energies, 2 runs (58 atoms, 24 k-points): 23 s (bands at 67 k-points) and 34 s (bands at 104 k-points) on 16 vCPUs (Intel Xeon).", "r²SCAN+SOC single point with band energies (58 atoms, 24 k-points, with a search for the band edges over many further k-points): 17 s on 16 vCPUs (AMD EPYC).", "Together these used 38 vCPU-minutes.", "Of these, the runs added for a study of the band edges with spin–orbit coupling (methods run: r²SCAN, r²SCAN+SOC) used 26 vCPU-minutes.", "A calculation may also rest on runs that weren't added for it."]}}